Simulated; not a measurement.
{"formula": "YSc2MgZn4", "space_group": "R-3m", "property": "Bader charges", "method": {"name": "r²SCAN, with Bader's analysis of the density", "program": "our DFT code", "known_error": "In our tests on over 100 crystals, our DFT code's and VASP's mean charges of an element differed by 0.01 e in the median, and by about 0.3 e at most, in perchlorates, where our DFT code's match a calculation with all the electrons."}, "notes": ["Sites are numbered by element in the order of the structure's list, and are given only where an element's atoms differ by 0.05 e or more.", "A Bader charge is not an oxidation state: in a salt it's usually smaller, and in an alloy it also counts how the atoms share the space.", "Our own script averages the atoms' charges, and gives any maximum of the density on a bond between two like atoms of a non-metal or metalloid to those atoms.", "Electrons between the atoms, as in an electride, count as an atom's unless the density has a maximum there."], "values": {"mean_charges_e": {"Y": 1.5, "Sc": 1.4, "Mg": 1.53, "Zn": -1.46}, "charges_of_unlike_sites_e": {"Zn1": -1.51, "Zn2": -1.41}, "mean_basin_volumes_Å3": {"Y": 16.3, "Sc": 12.9, "Mg": 6.6, "Zn": 26.3}}, "structure": {"cell": {"a": 4.724, "c": 23.919}, "sites": [["Y", "3a", 0, 0, 0], ["Sc", "6c", 0, 0, 0.2438], ["Mg", "3b", 0, 0, 0.5], ["Zn", "6c", 0, 0, 0.1248], ["Zn", "6c", 0, 0, 0.3808]], "relaxed_in": "r²SCAN", "starting_structure": "a calculated one from the Alexandria database"}, "ground_state": {"method": "r²SCAN", "program": "our DFT code", "energy_above_hull_meV_per_atom": 64, "magnetic_order": "none"}, "run_times": {"this_property": ["Our DFT code, r²SCAN single point with Bader charges (8 atoms, 784 k-points): 35 s on 4 vCPUs (Intel Xeon)."]}}